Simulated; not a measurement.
{"formula": "In0.208Al1.792O3", "space_group": "R-3c", "property": "random alloy", "of": {"alloy": "(In1-xAlx)2O3", "x": 0.896}, "method": {"name": "r²SCAN on a special quasirandom cell of 120 atoms, at 0 K and without the entropy of mixing; the gap is HSE06's without spin–orbit coupling, self-consistent on one k-point, plus what a dense mesh adds in the end members, and with degenerate band edges averaged", "program": "The DFT code, and icet 4.0 for the arrangement"}, "notes": ["In our tests two codes' mixing energies differed by up to 1.3 meV per atom, which here would be 0.03 eV in the interaction parameter.", "The distances are means over each shared site's 6 nearest atoms.", "The formation energy is relative to fcc Al, tetragonal In and O₂ molecules.", "Coordinates of k are in the reciprocal axes of the conventional cell."], "values": {"band_gap_eV": 6.45, "band_gap_with_spin_orbit_eV": 6.45, "gap_type": null, "bowing_at_this_x_eV": null, "end_members_gaps_in_this_structure_eV": {"In2O3": 2.74, "Al2O3": 8.1}, "mixing_energy_meV_per_atom": 49.2, "interaction_parameter_eV_per_shared_site": 1.317, "formation_energy_eV_per_atom": -3.105, "density_g_per_cm3": 4.47, "volume_Å3_per_atom": 8.93, "volume_above_vegards_law_percent": 0.5, "mean_nearest_neighbour_distances_Å": {"In–O": 2.11, "Al–O": 1.93}}, "structure": {"cell": {"a": 4.847, "c": 13.165}, "sites": [[{"In": 0.104, "Al": 0.896}, "12c", 0, 0, 0.1467], ["O", "18e", 0.3049, 0, 0.25]], "relaxed_in": "r²SCAN", "starting_structure": "one between the relaxed In2O3 and Al2O3, both begun in the structure of In2O3, which is a measured one from the Crystallography Open Database"}, "ground_state": {"method": "r²SCAN", "program": "dft", "energy_above_hull_meV_per_atom": 52}, "notes_on_the_results": {"notes": ["The valence top has only 14% of its weight near k = (0.29, 0.01, 0.36). So the gap is neither direct nor indirect, and may be that of an impurity level within Al2O3's gap.", "The bowing has no value, since a band edge is unlike the end members'. Taken as they stand, the gaps would give 13.63 eV.", "That figure is of the gap from near k = (0.29, 0.01, 0.36) to Γ, which is 2.74 eV in In2O3 and 8.30 in Al2O3.", "The structure is the supercell's average, in In2O3's symmetry, and the atoms lie up to 0.26 Å from its sites. A learned potential took the relaxation's first steps, and DFT finished it."], "on_the_method": {"known_error": "In our tests on 19 crystals other than halides to which it gave over 6 eV, HSE06 missed the measured gap, mostly an edge of absorption, by 0.65 eV on average, and was usually too narrow."}}, "run_times": {"this_property": ["r²SCAN single point, 2 runs (10 atoms): 4 s (7×7×7 k-mesh) and 5 s (4×4×4 k-mesh, spin-polarised) on 4 vCPUs (AMD EPYC).", "r²SCAN relaxation (10 atoms, 4×4×4 k-mesh, 4 steps): 4 s on 4 vCPUs (AMD EPYC).", "r²SCAN single point with band energies, 3 runs (10 atoms, 4×4×4 k-mesh): from 4 s (bands at 21 k-points) to 7 s (bands at 19 k-points) on 4 vCPUs (AMD EPYC), summing to 16 s.", "The learned potential PET-MAD, first guess at the structure, which DFT may not use (10 atoms): 11 s on 4 vCPUs (Intel Xeon).", "r²SCAN single point, 4 runs (10 atoms): from 6 s (100 k-points, spin-polarised) to 10 s (96 k-points) on 4 vCPUs (Intel Xeon), summing to 31 s.", "r²SCAN relaxation (10 atoms, 100 k-points, 5 steps): 8 s on 4 vCPUs (Intel Xeon).", "r²SCAN relaxation (120 atoms, 2×2×2 k-mesh, 4 steps): 44 s on 16 vCPUs (Intel Xeon).", "r²SCAN single point with band energies, 4 runs (10 atoms): from 4 s (12 k-points, bands at 3 k-points) to 8 s (100 k-points, bands at 101 k-points) on 4 vCPUs (Intel Xeon), summing to 22 s.", "r²SCAN single point with band energies (120 atoms, 1 k-point, bands at 7 k-points): 42 s on 16 vCPUs (Intel Xeon).", "The learned potential PET-MAD, relaxations of the shaken end members, with the choice of their supercell (120 atoms): 38 s on 4 vCPUs (Intel Xeon).", "HSE06 single point with band energies, 4 runs (10 atoms, bands at 3 k-points): from 10 s (4×4×4 k-mesh) to 25 s (12 k-points) on 16 vCPUs (Intel Xeon), summing to 67 s.", "icet and the learned potential PET-MAD, search for a special quasirandom structure, and its relaxation to start DFT from (120 atoms): 77 s on 4 vCPUs (AMD EPYC).", "r²SCAN+SOC single point with band energies, 2 runs (10 atoms, 12 k-points, bands at 3 k-points): 7 to 12 s each on 4 vCPUs (Intel Xeon).", "HSE06 single point with unfolded bands (120 atoms, 1 k-point, bands at 2 k-points): 12 min on 16 vCPUs (Intel Xeon).", "Together these used 4.0 vCPU-hours.", "Its runs, timed or not, include those on its pure end members."]}}